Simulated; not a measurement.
{"formula": "Ti3CuZn2", "space_group": "P4/mmm", "property": "a calculation that gave no result", "of": {"calculation": "magnetocrystalline anisotropy", "settings": {"functional": "r2SCAN", "self-consistent": false}}, "method": {"name": "magnetocrystalline anisotropy, for the crystal as relaxed in r²SCAN", "program": "dft"}, "notes": ["The remaining notes are on the crystal's structure and ground state.", "r²SCAN can give a metal moments that are too large, or that the real one lacks, and can choose the wrong order."], "caution": "The crystal's structure or ground state is in some doubt; see the notes after the results.", "structure": {"cell": {"a": 2.805, "c": 11.426}, "sites": [["Ti", "1a", 0, 0, 0], ["Ti", "2g", 0, 0, 0.34], ["Cu", "1d", 0.5, 0.5, 0.5], ["Zn", "2h", 0.5, 0.5, 0.1704]], "relaxed_in": "r²SCAN", "starting_structure": "a calculated one from the Alexandria database"}, "ground_state": {"method": "r²SCAN", "program": "dft", "energy_above_hull_meV_per_atom": 25, "magnetic_order": "antiferromagnetic", "kind_of_order_is_decided_in_this_method": false}, "notes_on_the_results": {"notes": ["The anisotropy is not settled, since the spins' response to spin–orbit coupling could not be solved.", "The remaining notes are on the crystal's structure and ground state.", "The magnetic order is undecided, since the lowest states are too close to rank with confidence."]}, "run_times": {"this_calculation": ["r²SCAN single point with force-theorem magnetic anisotropy, stopped by an error (12 atoms, 242 k-points, spin-polarised): 39 s on 16 vCPUs (AMD EPYC)."]}}